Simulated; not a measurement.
{"formula": "TiN", "space_group": "Fm-3m", "property": "sound speeds, the Debye temperature, and rough estimates of the thermal conductivity", "method": {"name": "Christoffel's equation for sound, starting from the crystal as relaxed in optB86b-vdW", "program": "VASP 6.6.1", "run_in": "optB86b-vdW", "by_quantity": ["Debye temperature, longitudinal speed of sound, transverse speed of sound: optB86b-vdW, from the elastic constants"], "in_general": "The elastic constants, from strained cells in the ground state's own method, give the speeds and the Debye temperature. Cahill's model gives the conductivity of a glass, and Slack's formula a rough one for the crystal, with no scattering calculated and the anharmonicity guessed from Poisson's ratio. In our test on 51 measured crystals, with r²SCAN's elastic constants, Slack's was typically off by a factor of 2.6, either way. The ground state's own program gives the stresses. Our own scripts fit the elastic constants to them, and apply the published formulas."}, "structure": {"cell": {"a": 4.226}, "sites": [["Ti", "4a", 0, 0, 0], ["N", "4b", 0.5, 0.5, 0.5]], "relaxed_in": "optB86b-vdW", "starting_structure": "a measured one from the Crystallography Open Database"}, "values": {"longitudinal_sound_speed_of_a_polycrystal_in_km/s": 10.08, "shear_sound_speed_of_a_polycrystal_in_km/s": 6.0, "Debye_mean_of_the_sound_speeds_in_km/s": 6.62, "highest_sound_speed_in_any_direction_in_km/s": 10.72, "lowest_sound_speed_in_any_direction_in_km/s": 5.53, "acoustic_impedance_of_a_polycrystal_in_MRayl": 54.9, "Debye_temperature_from_the_elastic_constants_in_K": 933, "least_lattice_thermal_conductivity_at_300_K_by_Cahill's_model_in_W/(m_K)": 1.71, "lattice_thermal_conductivity_at_300_K_by_Slack's_formula_in_W/(m_K)": null}, "notes_on_the_results": {"notes": ["Sound, from the elastic constants by VASP's optB86b-vdW: in a polycrystal 10.08 km/s lengthwise and 6.00 in shear, from a bulk modulus of 292 GPa, a shear modulus of 196 GPa and a density of 5.45 g/cm³. Its acoustic impedance is 54.9 MRayl.", "The three waves' speeds in km/s are 10.72, 5.53 and 5.53 along a. Over all directions they range from 5.53 to 10.72.", "Debye temperature: 933 K, from a mean speed of 6.62 km/s, which is over the single crystal's directions and weights the slowest waves most.", "Cahill's model gives 1.71 W/(m K) at 300 K for the conductivity that its lattice would have as a glass, which is roughly the least that it could have.", "In optB86b-vdW it is a metal, whose electrons carry and scatter heat, so Slack's estimate is left out."]}, "run_times": {"this_calculation": ["The learned potential PET-OMat, finite-difference Hessian to precondition DFT's relaxation, 2 runs (2 atoms): 1 s each on 4 vCPUs (AMD EPYC).", "VASP, optB86b-vdW relaxation in a fixed cell for the elastic constants, 2 runs (2 atoms, 27×27×27 k-mesh, 1 step): 2.3 min each on 16 vCPUs (AMD EPYC).", "Together these used 74 vCPU-minutes."]}}